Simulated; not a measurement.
{"step": "HCOOH* → COOH* + H*", "face": "Pt(111)", "about": "Part of a network of reactions for the thermal atomic layer deposition of Pt on itself. The slab was cut from the crystal at rev-vdW-DF2's lattice (a = 3.954 Å), and is 6.8 Å thick, with its lowest 50% of atoms held. In rev-vdW-DF2's tests of this slab with Cl, CO and an adatom, a finer k-mesh than the energies' moved an energy of adsorption by up to 0.02 eV (1.5%), a wider cell (where the site was the same) by 0.03 eV (1.7%), and more held layers by 0.04 eV (2.7%), where the percentages are of those energies' mean size.", "method": "Plane-wave PAW DFT in our DFT code. rev-vdW-DF2 made the structures and vibrations, from starts that learned potentials proposed, and r²SCAN+rVV10, optB88-vdW and RPBE are single points on those structures. optB88-vdW is close kin to rev-vdW-DF2, so their agreement shows little, and RPBE has no dispersion, so it binds large fragments too weakly. A star marks what is adsorbed. Each fragment is alone in its cell on a clean face, where a film that grows is crowded and rough. Energies are electronic, with no zero-point energy unless they say so. The slab is Pt76, with its lowest 38 atoms held, in a cell of 1.29 nm² by 25 Å, with a dipole correction. Its k-mesh is 2×2 shifted for structures and 3×3 shifted for energies, which are extrapolated from a Gaussian smearing of 0.2 eV. Each energy had a search for lower electronic states. rev-vdW-DF2's also tested for a magnet, and the other methods have spin only where it found one. Wavenumbers are with the slab held still, so by the reduced mass the stretch of a bond to one of its atoms is too low, by up to about half where that atom is much the lighter. Reactants and products are each at their lowest found, and apart, from runs that aren't among those timed here. Free molecules and solids were relaxed in rev-vdW-DF2 too, in cells and meshes of their own, and each method has one cutoff for them and the slab. Atoms count as bonded within 1.22 times the sum of their covalent radii plus 0.1 Å, and hollows of different stacking aren't told apart.", "search": "The learned potential PET-MAD began 18 scans and 40 guesses with the bonds half made, and refined the lowest, which it also tried at 24 other places. Another learned potential climbed from 32 copies of the lowest tops. DFT tried 4 of the lowest paths, and a lower one may exist. Moves between sites and conformers are taken to be faster than the step. One calculator jumped between all these structures, which is the likely cause of any warning on its trajectory's energy.", "known_errors": ["Against 15 barriers of small molecules on Ru, Rh, Ir and NiAl, derived from measurements (three are those of functionals that match molecular beams, one of them RPBE), the mean absolute error was 0.41 eV (46% of the mean size) in rev-vdW-DF2, 0.50 (55%) in r²SCAN+rVV10, 0.35 (39%) in optB88-vdW and 0.16 (18%) in RPBE. On average rev-vdW-DF2 put the 7 from the gas 0.56 eV (77%) too low, the 5 splittings on the surface 0.29 eV (31%) too low and the 3 recombinations 0.28 eV (22%) too high. In rev-vdW-DF2, 29 differences between them of over 0.2 eV (0.87 on average) were 58% off, and 86% had the right sign. So rev-vdW-DF2 missed our pass mark (0.2 eV and 25%, with differences under 50% off and 85% right in sign). RPBE met it. Trends between faces are barely tested. No measured case had a halogen, a precursor or a large ligand, or was on Mo or a silicide.", "A random 162 steps were searched again on PET-MAD alone, about three times as hard and from another seed. In rev-vdW-DF2 its top was over 0.1 eV lower (about 14% of a typical barrier) in 24, and that much higher in 11. Only 10 of the lower ones were converged saddles that lead to the products, and those were at most 0.5 eV lower.", "As a test of the program alone, VASP made r²SCAN+rVV10 single points on the same structures for 1099 steps of smaller fragments without spin. Its barriers differed from our DFT code's by a mean 0.004 eV (0.6% of their mean size), and by at most 0.03."], "outcome": "The top is a saddle that was converged on DFT's forces, with a negative curvature along its mode. DFT relaxations from its two sides gave the structures before and after it. Those could stop at 0.05 eV/Å, so either may be a shelf and no true minimum.", "top_above_the_reactants_eV": {"rev-vdW-DF2": 0.68, "r²SCAN+rVV10": 0.68, "optB88-vdW": 0.75, "RPBE": 0.69, "range": "0.07 eV, 10% of their mean size (0.07 eV without RPBE)"}, "top_above_the_free_molecule_eV": {"rev-vdW-DF2": 0.07, "r²SCAN+rVV10": -0.14, "optB88-vdW": 0.1, "RPBE": 0.73, "range": "0.87 eV, 335% of their mean size (0.24 eV without RPBE)", "signs": "differ"}, "reaction_energy_eV": {"rev-vdW-DF2": -0.46, "r²SCAN+rVV10": -0.68, "optB88-vdW": -0.34, "RPBE": -0.26, "range": "0.42 eV, 97% of their mean size (0.34 eV without RPBE)", "signs": "agree"}, "rates": {"about": "By transition-state theory, at kT/h over the highest in free energy of the top and the two sides, with no tunnelling, diffusion or count of equivalent paths. Where two fragments meet, a constant is per site, and is to be multiplied by both coverages. The adsorbate's atoms vibrate harmonically on a rigid slab, with imaginary modes and those under 50 cm⁻¹ raised to that, which understates the entropy of what is loosely bound.", "°C": [200, 300, 400], "forward": {"rev-vdW-DF2_zero_point_change_to_the_top_eV": -0.12, "rev-vdW-DF2_prefactor_over_the_top_at_300_°C_per_s": "7.8e+12", "log10_rate_constant_per_s": {"rev-vdW-DF2": [6.8, 7.9, 8.7], "r²SCAN+rVV10": [6.9, 8.0, 8.7], "optB88-vdW": [6.2, 7.4, 8.2], "RPBE": [6.8, 7.9, 8.7], "range": [0.7, 0.6, 0.5], "range_without_RPBE": [0.7, 0.6, 0.5]}}, "backward": {"rev-vdW-DF2_zero_point_change_to_the_top_eV": 0.0, "rev-vdW-DF2_prefactor_over_the_top_at_300_°C_per_s": "4.0e+13", "log10_rate_constant_per_s": {"rev-vdW-DF2": [1.3, 3.5, 5.0], "r²SCAN+rVV10": [-0.9, 1.7, 3.5], "optB88-vdW": [2.0, 4.0, 5.5], "RPBE": [3.5, 5.3, 6.6], "range": [4.4, 3.6, 3.1], "range_without_RPBE": [2.9, 2.3, 2.0]}}, "from_the_gas": {"about": "Of an ideal gas that is trapped at every collision, and then either leaves or takes this step, on 15 sites a nm².", "collisions_per_site_and_s_at_10_Pa": [12000.0, 11000.0, 10000.0], "log10_chance_per_collision": {"rev-vdW-DF2": [-3.4, -3.3, -3.2], "r²SCAN+rVV10": [-1.2, -1.5, -1.7], "optB88-vdW": [-3.8, -3.6, -3.5], "RPBE": [-10.4, -9.1, -8.1], "range": [9.2, 7.6, 6.4], "range_without_RPBE": [2.6, 2.1, 1.8]}}}, "in_rev-vdW-DF2": {"apart": {"HCOOH*": "O to 1 Pt", "H*": "H to 3 Pt", "COOH*": "O to 1 Pt; C to 1 Pt"}, "along_the_path": {"before": {"eV_against_the_top_on_the_structures_mesh": -0.28, "parting_C2–H3_Å": 1.15, "bonded": "no bond to the slab"}, "top": {"eV_against_the_top_on_the_structures_mesh": 0.0, "parting_C2–H3_Å": 1.34, "bonded": "C to 1 Pt; H to 1 Pt"}, "after": {"eV_against_the_top_on_the_structures_mesh": -0.94, "parting_C2–H3_Å": 2.59, "bonded": "C to 1 Pt; H to 2 Pt"}}, "at_the_top": {"bonds_to_the_slab_Å": {"C2–Pt(s)": [2.34], "H3–Pt(s)": [1.71]}, "own_bonds_Å": {"O1–C2": 1.2, "C2–H3": 1.34, "C2–O4": 1.33, "O4–H5": 1.0}, "bader_charge_e": 0.08, "bader_charges_e": {"O1": -1.06, "C2": 1.58, "H3": 0.06, "O4": -1.05, "H5": 0.56}, "work_function_eV": {"clean": 5.95, "with_it": 6.09}, "d_band_centre_of_the_bonded_atoms_when_clean_eV": -2.18, "largest_move_of_a_slab_atom_Å": 0.14, "wavenumbers_cm-1": "332i 40 49 73 215 266 584 621 809 882 1069 1240 1556 1792 3183", "structure_Å": "O1 0.00 0.00 3.01; C2 -0.03 -1.06 2.45; H3 -1.07 -1.28 1.63; O4 0.47 -2.20 2.90; H5 0.37 -2.90 2.20; Pt(s) -0.27 -1.12 0.13"}}, "notes": ["No barrier was sought between the gas and its adsorbed state."], "run_times": ["a search for a fragment's poses with the learned potential PET-MAD (81 atoms): 864 s on 16 vCPUs (Intel Xeon).", "a search for a step's saddles with the learned potential PET-MAD (81 atoms): 1,654 s on 16 vCPUs (AMD EPYC).", "rev-vdW-DF2 search for a saddle and its ends in our DFT code, with the learned potential PET-MAD choosing the steps, 2 runs (81 atoms): 1,276 to 1,974 s each on 16 vCPUs (Intel Xeon).", "rev-vdW-DF2 relaxation of a slab in our DFT code (76 atoms): 85 s on 16 vCPUs (Intel Xeon).", "rev-vdW-DF2 single point on a slab in our DFT code, with a search for lower electronic states, 3 runs (76 to 81 atoms): 26 to 611 s each on 16 vCPUs (AMD EPYC).", "r²SCAN+rVV10 single point on a slab in our DFT code, with a search for lower electronic states, 2 runs (76 to 81 atoms): 201 to 408 s each on 16 vCPUs (AMD EPYC, Intel Xeon).", "optB88-vdW single point on a slab in our DFT code, with a search for lower electronic states, 2 runs (76 to 81 atoms): 97 to 106 s each on 16 vCPUs (AMD EPYC).", "RPBE single point on a slab in our DFT code, with a search for lower electronic states, 2 runs (76 to 81 atoms): 88 to 112 s each on 16 vCPUs (Intel Xeon).", "searches for saddles and their ends with a learned potential, and not DFT (81 atoms): 16 s on one shared H100.", "rev-vdW-DF2 force constants of an adsorbate by finite differences in our DFT code (81 atoms): 909 s on 16 vCPUs (Intel Xeon)."]}